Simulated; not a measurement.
{"material": "Ni(001) on Si₃N₄(0001) (β-silicon nitride structure)", "family": "metal films on covalent crystals", "design": {"metal": "Ni(001)", "substrate": "Si3N4(0001)"}, "interface": "Ni(001) on Si₃N₄(0001) (β-silicon nitride structure)", "metal_structure": "fcc", "model": "A clean film on a clean face, at 0 K. It is strained to a common cell with at least six of its atoms to a layer, and never to a smaller one or a multiple of that, even where the two lattices match, so it usually meets the face at many different sites. The work of adhesion is the work to part them, or twice the metal's surface energy if that is less. The contact angle follows from it by the Young–Dupré equation.", "method": "r²SCAN+rVV10 with PAW at 450 eV, in the DFT code. The learned potential PET-MAD searched for the face's reconstruction and the film's placing, and DFT relaxed the lowest that it found, with the ceramic's lower half held and the film's outer layers rigid. There is no dipole correction. Each material's crystal and surface energy, and an insulator's band edges, were calculated once beforehand, and aren't among this design's timed runs.", "check_against_measurements": {"summary": "This method failed its check. The work of adhesion was compared with published wetting, mostly read at second hand. Nearly all is of liquid drops, whose works were divided by 0.78, the median ratio of the liquids' measured tensions to the calculated surface energies. On 27 pairs, changes were 0.65 J/m² off, where 0.45 was allowed and predicting none gives 0.61, and the values were 0.7 J/m² too high on average, perhaps because the measured faces were oxidised. Changes of metal on one crystal were 0.44 off, against 0.70, and changes of crystal 0.92, against 0.36. The angle was not scored, and the height and the barrier are unchecked. Only six of the listed crystals were compared, and no film of Sb, Bi or a compound.", "properties": {}}, "warnings": ["The pair was screened for reactions by a potential with no spin, which can miss this metal's."], "work_of_adhesion_J_per_m2": 2.77, "work_to_part_J_per_m2": 2.77, "work_to_part_before_sides_relax_J_per_m2": 3.89, "work_to_part_by_PET_MAD_J_per_m2": 2.47, "given_back_as_sides_relax_J_per_m2": {"film": 0.21, "ceramic": 0.91}, "contact_angle_degrees": 93, "metal_surface_energy_J_per_m2": 2.91, "ceramic_surface_energy_mean_of_both_faces_J_per_m2": 3.14, "first_layer_above_highest_ceramic_atom_angstrom": 1.48, "first_layer_to_nearest_ceramic_atom": {"Ni–Si": {"least_angstrom": 2.21, "mean_angstrom": 2.55, "film_atoms": 17, "film_atoms_near_the_least": 13, "near_means_within_angstrom": 0.35}, "Ni–N": {"least_angstrom": 1.86, "mean_angstrom": 2.29, "film_atoms": 17, "film_atoms_near_the_least": 10, "near_means_within_angstrom": 0.35}}, "in_the_top_angstrom_of_a_cell_of_the_bare_face": "4 N and 3 Si", "area_angstrom2": 99.9, "film_principal_strains": [0.0198, -0.0407], "angle_as_laid_between_film_shortest_in_plane_bond_and_face_shortest_repeat_degrees": 8.9, "k_mesh": [4, 2, 1], "electron_barrier_with_HSE06_edges_eV": 4.05, "ceramic_HSE06_gap_on_its_mesh_eV": 5.77, "barrier_range_over_the_middle_atoms_eV": 0.61, "barrier_definition": "The bulk's HSE06 conduction edge, lined up on the electrostatic potential at the slab's middle atoms, less the slab's r²SCAN+rVV10 Fermi level. The range is the span of those atoms' line-ups. That span is between single sites of a thin, relaxed slab, and isn't the mean's error. In 173 test designs the innermost atoms alone moved the mean by at most about 0.25 eV.", "bulk_HSE06_and_r2SCAN_edges_seconds_on_16_CPUs": 40, "structure_relaxed_by_PET_MAD": {"cell_angstrom": [[7.595, 0.0, 0.0], [-0.0, 13.155, 0.0], [0.0, 0.0, 25.825]], "elements": ["Si", "Si", "Si", "Si", "Si", "Si", "N", "N", "N", "N", "N", "N", "N", "N", "Si", "Si", "Si", "Si", "Si", "Si", "N", "N", "N", "N", "N", "N", "N", "N", "Si", "Si", "Si", "Si", "Si", "Si", "N", "N", "N", "N", "N", "N", "N", "N", "Si", "Si", "Si", "Si", "Si", "Si", "N", "N", "N", "N", "N", "N", "N", "N", "Si", "Si", "Si", "Si", "Si", "Si", "N", "N", "N", "N", "N", "N", "N", "N", "Si", "Si", "Si", "Si", "Si", "Si", "N", "N", "N", "N", "N", "N", "N", "N", "Ni", "Ni", "Ni", "Ni", "Ni", "Ni", "Ni", "Ni", "Ni", "Ni", "Ni", "Ni", "Ni", "Ni", "Ni", "Ni", "Ni", "Ni", "Ni", "Ni", "Ni", "Ni", "Ni", "Ni", "Ni", "Ni", "Ni", "Ni", "Ni", "Ni", "Ni", "Ni", "Ni", "Ni", "Ni", "Ni", "Ni", "Ni", "Ni", "Ni", "Ni", "Ni", "Ni", "Ni", "Ni", "Ni", "Ni", "Ni", "Ni", "Ni", "Ni", "Ni", "Ni", "Ni", "Ni", "Ni", "Ni", "Ni", "Ni", "Ni", "Ni", "Ni", "Ni", "Ni", "Ni", "Ni", "Ni", "Ni"], "positions_angstrom": [[5.374, 4.94, 6.086], [1.577, 11.517, 6.086], [7.376, 2.885, 6.134], [3.579, 9.463, 6.134], [3.218, 6.413, 6.392], [7.016, 12.99, 6.392], [1.299, 0.071, 6.286], [5.097, 6.649, 6.286], [6.45, 1.471, 6.015], [2.652, 8.049, 6.015], [3.501, 4.756, 5.941], [7.298, 11.334, 5.941], [6.804, 4.268, 5.5], [3.006, 10.845, 5.5], [5.332, 1.457, 7.413], [1.534, 8.035, 7.413], [3.554, 3.791, 7.425], [7.352, 10.368, 7.425], [2.172, 1.129, 7.339], [5.97, 7.707, 7.339], [1.731, 6.329, 7.454], [5.529, 12.906, 7.454], [5.205, 4.229, 7.655], [1.408, 10.807, 7.655], [1.021, 2.484, 7.339], [4.819, 9.061, 7.339], [3.681, 2.038, 7.194], [7.478, 8.616, 7.194], [6.004, 5.059, 8.875], [2.207, 11.636, 8.875], [0.212, 2.671, 8.875], [4.01, 9.248, 8.875], [1.379, 5.426, 8.875], [5.176, 12.003, 8.875], [2.391, 0.204, 8.875], [6.189, 6.781, 8.875], [6.223, 1.969, 8.875], [2.426, 8.546, 8.875], [2.779, 4.405, 8.875], [6.576, 10.982, 8.875], [0.0, 4.385, 8.875], [3.798, 10.962, 8.875], [5.385, 1.518, 10.314], [1.581, 8.088, 10.319], [3.595, 3.936, 10.331], [7.424, 10.509, 10.328], [2.452, 1.188, 10.306], [6.247, 7.736, 10.337], [1.38, 6.361, 10.359], [5.218, 12.941, 10.336], [5.188, 4.615, 10.342], [1.428, 11.172, 10.355], [1.008, 2.154, 10.323], [4.814, 8.719, 10.32], [3.81, 2.226, 10.276], [0.006, 8.791, 10.302], [6.072, 5.019, 11.731], [2.37, 11.634, 11.696], [0.21, 2.603, 11.829], [4.009, 9.178, 11.803], [1.369, 5.446, 11.862], [5.242, 12.025, 11.83], [2.598, 0.178, 11.651], [6.325, 6.741, 11.729], [6.152, 2.107, 11.732], [2.367, 8.636, 11.742], [2.734, 4.393, 11.771], [6.664, 11.031, 11.802], [0.031, 4.335, 11.974], [3.904, 10.901, 11.905], [5.416, 1.598, 13.216], [1.719, 8.174, 13.28], [3.508, 4.159, 13.312], [-0.048, 10.877, 13.274], [1.874, 0.428, 13.192], [5.445, 6.915, 13.203], [1.443, 6.47, 13.298], [5.255, 13.072, 13.158], [4.986, 5.14, 13.103], [1.443, 11.797, 13.19], [0.871, 1.776, 13.147], [4.596, 8.37, 13.189], [3.919, 2.43, 13.509], [0.349, 9.223, 13.635], [6.785, 9.91, 15.121], [7.616, 12.264, 15.152], [8.493, 1.579, 15.029], [6.298, 2.127, 15.188], [7.224, 4.328, 15.137], [7.952, 6.563, 14.927], [9.11, 9.336, 15.172], [9.963, 11.697, 14.959], [10.818, 14.043, 14.905], [9.509, 3.768, 15.117], [10.283, 5.959, 14.786], [11.207, 8.345, 14.832], [12.12, 10.637, 15.12], [5.382, 12.889, 15.004], [11.795, 3.081, 15.262], [5.102, 5.372, 15.039], [5.912, 7.671, 15.205], [5.215, 9.178, 16.866], [6.087, 11.485, 16.838], [7.004, 13.799, 16.865], [4.769, 1.377, 16.862], [5.687, 3.783, 16.902], [6.58, 6.082, 16.84], [7.511, 8.384, 16.851], [8.373, 10.794, 16.878], [9.258, 13.14, 16.781], [7.92, 2.973, 16.895], [8.802, 5.312, 16.825], [9.718, 7.596, 16.731], [10.594, 9.945, 16.821], [11.432, 12.273, 16.777], [10.15, 2.239, 16.855], [11.04, 4.633, 16.824], [11.912, 6.871, 16.8], [6.795, 9.964, 18.592], [7.688, 12.285, 18.592], [8.582, 1.452, 18.592], [6.348, 2.226, 18.592], [7.242, 4.547, 18.592], [8.135, 6.868, 18.592], [9.029, 9.19, 18.592], [9.922, 11.511, 18.592], [10.816, 13.833, 18.592], [9.475, 3.773, 18.592], [10.369, 6.095, 18.592], [11.262, 8.416, 18.592], [12.156, 10.738, 18.592], [5.454, 13.059, 18.592], [11.709, 2.999, 18.592], [5.008, 5.321, 18.592], [5.901, 7.642, 18.592], [5.231, 9.19, 20.325], [6.124, 11.511, 20.325], [7.018, 13.833, 20.325], [4.784, 1.452, 20.325], [5.678, 3.773, 20.325], [6.571, 6.095, 20.325], [7.465, 8.416, 20.325], [8.358, 10.738, 20.325], [9.252, 13.059, 20.325], [7.912, 2.999, 20.325], [8.805, 5.321, 20.325], [9.699, 7.642, 20.325], [10.592, 9.964, 20.325], [11.486, 12.285, 20.325], [10.145, 2.226, 20.325], [11.039, 4.547, 20.325], [11.932, 6.868, 20.325]]}, "structure_relaxed_by_DFT": {"cell_angstrom": [[7.595, 0.0, 0.0], [-0.0, 13.155, 0.0], [0.0, 0.0, 25.825]], "elements": ["Si", "Si", "Si", "Si", "Si", "Si", "N", "N", "N", "N", "N", "N", "N", "N", "Si", "Si", "Si", "Si", "Si", "Si", "N", "N", "N", "N", "N", "N", "N", "N", "Si", "Si", "Si", "Si", "Si", "Si", "N", "N", "N", "N", "N", "N", "N", "N", "Si", "Si", "Si", "Si", "Si", "Si", "N", "N", "N", "N", "N", "N", "N", "N", "Si", "Si", "Si", "Si", "Si", "Si", "N", "N", "N", "N", "N", "N", "N", "N", "Si", "Si", "Si", "Si", "Si", "Si", "N", "N", "N", "N", "N", "N", "N", "N", "Ni", "Ni", "Ni", "Ni", "Ni", "Ni", "Ni", "Ni", "Ni", "Ni", "Ni", "Ni", "Ni", "Ni", "Ni", "Ni", "Ni", "Ni", "Ni", "Ni", "Ni", "Ni", "Ni", "Ni", "Ni", "Ni", "Ni", "Ni", "Ni", "Ni", "Ni", "Ni", "Ni", "Ni", "Ni", "Ni", "Ni", "Ni", "Ni", "Ni", "Ni", "Ni", "Ni", "Ni", "Ni", "Ni", "Ni", "Ni", "Ni", "Ni", "Ni", "Ni", "Ni", "Ni", "Ni", "Ni", "Ni", "Ni", "Ni", "Ni", "Ni", "Ni", "Ni", "Ni", "Ni", "Ni", "Ni", "Ni"], "positions_angstrom": [[5.374, 4.94, 6.086], [1.577, 11.517, 6.086], [7.376, 2.885, 6.134], [3.579, 9.463, 6.134], [3.218, 6.413, 6.392], [7.016, 12.99, 6.392], [1.299, 0.071, 6.286], [5.097, 6.649, 6.286], [6.45, 1.471, 6.015], [2.652, 8.049, 6.015], [3.501, 4.756, 5.941], [7.298, 11.334, 5.941], [6.804, 4.268, 5.5], [3.006, 10.845, 5.5], [5.332, 1.457, 7.413], [1.534, 8.035, 7.413], [3.554, 3.791, 7.425], [7.352, 10.368, 7.425], [2.172, 1.129, 7.339], [5.97, 7.707, 7.339], [1.731, 6.329, 7.454], [5.529, 12.906, 7.454], [5.205, 4.229, 7.655], [1.408, 10.807, 7.655], [1.021, 2.484, 7.339], [4.819, 9.061, 7.339], [3.681, 2.038, 7.194], [7.478, 8.616, 7.194], [6.004, 5.059, 8.875], [2.207, 11.636, 8.875], [0.212, 2.671, 8.875], [4.01, 9.248, 8.875], [1.379, 5.426, 8.875], [5.176, 12.003, 8.875], [2.391, 0.204, 8.875], [6.189, 6.781, 8.875], [6.223, 1.969, 8.875], [2.426, 8.546, 8.875], [2.779, 4.405, 8.875], [6.576, 10.982, 8.875], [0.0, 4.385, 8.875], [3.798, 10.962, 8.875], [5.387, 1.519, 10.315], [1.578, 8.091, 10.31], [3.593, 3.936, 10.328], [7.416, 10.512, 10.324], [2.454, 1.189, 10.309], [6.249, 7.738, 10.336], [1.373, 6.366, 10.349], [5.208, 12.944, 10.33], [5.186, 4.61, 10.342], [1.417, 11.176, 10.355], [1.014, 2.16, 10.325], [4.821, 8.724, 10.317], [3.812, 2.226, 10.282], [0.004, 8.794, 10.3], [6.071, 5.018, 11.729], [2.35, 11.631, 11.705], [0.218, 2.611, 11.833], [4.012, 9.184, 11.795], [1.361, 5.461, 11.86], [5.214, 12.035, 11.829], [2.591, 0.171, 11.652], [6.33, 6.736, 11.721], [6.173, 2.092, 11.728], [2.377, 8.648, 11.713], [2.733, 4.416, 11.764], [6.64, 11.042, 11.788], [0.032, 4.34, 11.986], [3.889, 10.903, 11.915], [5.413, 1.606, 13.209], [1.724, 8.184, 13.239], [3.516, 4.144, 13.292], [-0.068, 10.856, 13.253], [1.881, 0.439, 13.198], [5.453, 6.915, 13.203], [1.464, 6.487, 13.282], [5.21, 13.079, 13.159], [4.987, 5.142, 13.096], [1.417, 11.808, 13.201], [0.909, 1.809, 13.149], [4.583, 8.356, 13.17], [3.931, 2.441, 13.468], [0.362, 9.223, 13.596], [6.784, 9.899, 15.12], [7.634, 12.235, 15.167], [8.503, 1.538, 15.034], [6.317, 2.147, 15.197], [7.224, 4.384, 15.15], [7.958, 6.62, 14.937], [9.086, 9.256, 15.186], [9.967, 11.588, 14.987], [10.832, 13.962, 14.958], [9.515, 3.75, 15.137], [10.27, 5.968, 14.81], [11.222, 8.379, 14.844], [12.156, 10.677, 15.141], [5.447, 12.953, 15.004], [11.783, 3.056, 15.255], [5.06, 5.36, 15.055], [5.893, 7.643, 15.241], [5.217, 9.179, 16.874], [6.118, 11.472, 16.843], [7.014, 13.792, 16.874], [4.784, 1.391, 16.879], [5.69, 3.776, 16.907], [6.576, 6.068, 16.858], [7.493, 8.372, 16.87], [8.381, 10.753, 16.889], [9.269, 13.103, 16.796], [7.92, 2.971, 16.884], [8.797, 5.309, 16.821], [9.714, 7.603, 16.785], [10.605, 9.949, 16.826], [11.47, 12.282, 16.794], [10.15, 2.217, 16.872], [11.032, 4.604, 16.848], [11.904, 6.862, 16.824], [6.799, 9.952, 18.62], [7.692, 12.274, 18.62], [8.586, 1.44, 18.62], [6.352, 2.214, 18.62], [7.245, 4.536, 18.62], [8.139, 6.857, 18.62], [9.032, 9.179, 18.62], [9.926, 11.5, 18.62], [10.82, 13.822, 18.62], [9.479, 3.762, 18.62], [10.373, 6.083, 18.62], [11.266, 8.405, 18.62], [12.16, 10.726, 18.62], [5.458, 13.048, 18.62], [11.713, 2.988, 18.62], [5.012, 5.31, 18.62], [5.905, 7.631, 18.62], [5.235, 9.179, 20.353], [6.128, 11.5, 20.353], [7.022, 13.822, 20.353], [4.788, 1.44, 20.353], [5.682, 3.762, 20.353], [6.575, 6.083, 20.353], [7.469, 8.405, 20.353], [8.362, 10.726, 20.353], [9.256, 13.048, 20.353], [7.916, 2.988, 20.353], [8.809, 5.31, 20.353], [9.702, 7.631, 20.353], [10.596, 9.952, 20.353], [11.49, 12.274, 20.353], [10.149, 2.214, 20.353], [11.043, 4.536, 20.353], [11.936, 6.857, 20.353]]}, "notes_on_the_results": {"warnings": ["Relaxed from where they part, the two sides would give 2.88 J/m². The work to part is less, since a side lies lower when it's relaxed as it was first made."]}, "run_times": ["search of a film's placings with PET-MAD (152 atoms): 289 s on 16 vCPUs (AMD EPYC).", "r²SCAN+rVV10 relaxation of a slab (152 atoms): 632 s on 60 vCPUs (Intel Xeon).", "r²SCAN+rVV10 relaxation of a slab, 4 runs (68 to 84 atoms): 103 to 2,337 s each on 16 vCPUs (Intel Xeon).", "r²SCAN+rVV10 levels of a slab (152 atoms): 109 s on 60 vCPUs (AMD EPYC)."]}